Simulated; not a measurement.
{"formula": "PbF4", "space_group": "I4/mmm", "property": "phonon spectrum", "method": {"name": "harmonic phonons by finite displacements in r²SCAN+rVV10", "program": "The DFT code for the forces and phonopy 4.13 for the interpolation, with our own scripts for the force constants and sums", "known_error": "In our tests of r²SCAN on insulators without moments, the highest optical frequency at Γ, without any longitudinal shift, was typically 1.3% from the measured one (91 crystals) and the entropy at 298 K 1.2% (62), with nine in ten within about 6 and 4%, but one soft polar mode was 30% too low."}, "notes": ["The force constants are from frozen waves at 15 distinct wavevectors, on a superlattice that is at least 15 Å across.", "The LO–TO splitting is from Born charges and ε∞ found by perturbation theory with r²SCAN.", "The optical frequencies at Γ are without the shift of the longitudinal modes.", "The sums over the modes are given whether or not the crystal survives to each temperature, and leave out anharmonicity and thermal expansion.", "An instability between the calculated wavevectors could be missed, as could a weak one to a uniform strain.", "The Debye temperature is that of a Debye spectrum with the same mean frequency, and can lie far from the usual one, which rests on the sound waves.", "The dispersion's lines are in the reciprocal axes of the conventional cell, and run from Γ up to the wave that doubles the primitive cell. A point with * is interpolated, which is least sure for the lowest branches, and can make a real mode imaginary. At ζ = 0 the longitudinal modes have their shift for that direction.", "Wavevectors q are in the reciprocal axes of the conventional cell.", "The vibrations are calculated without spin–orbit coupling, which can shift them with such heavy atoms.", "The remaining notes are on the crystal's structure and ground state.", "A real form can lie above another if it is made at high pressure or temperature. DFT can also misrank two forms, as r²SCAN puts rutile above anatase, and hcp Co above bcc.", "The gap of a halide in r²SCAN+rVV10 is typically 25 to 35% too narrow, by our tests."], "values": {"has_imaginary_modes": false, "highest_frequency_cm-1": 635, "optical_frequencies_at_gamma_cm-1": [107, 107, 149, 149, 152, 160, 178, 178, 478, 478, 536, 603], "highest_longitudinal_frequency_at_gamma_cm-1": 635, "frequencies_at_zone_boundary_cm-1": {"q = (0, 0, 1)": [25, 25, 69, 114, 114, 116, 116, 146, 190, 191, 191, 478, 478, 560, 615], "q = (1/2, 0, 1/2)": [33, 52, 92, 116, 120, 142, 153, 172, 176, 200, 224, 476, 477, 571, 609], "q = (1/2, 1/2, 0)": [58, 70, 92, 100, 128, 162, 162, 177, 188, 229, 235, 428, 488, 585, 605]}, "dispersion_cm-1": {"(ζ, 0, 0)": {"ζ = 0": [0, 0, 0, 107, 149, 149, 152, 160, 178, 178, 191, 477, 536, 575, 603], "ζ = 1/4": [19, 27, 109, 113, 116, 145, 157, 160, 171, 200, 200, 477, 520, 571, 603], "ζ = 1/2": [28, 49, 78, 120, 133, 151, 156, 157, 172, 212, 214, 477, 485, 571, 607], "ζ = 3/4": [28, 68, 87, 118, 119, 125, 127, 150, 186, 197, 203, 470, 478, 569, 612], "ζ = 1": [25, 25, 69, 114, 114, 116, 116, 146, 190, 191, 191, 478, 478, 560, 615]}, "(ζ, ζ, 0)": {"ζ = 0": [0, 0, 0, 107, 149, 149, 152, 160, 178, 178, 191, 477, 536, 575, 603], "ζ = 1/8*": [21, 59, 62, 113, 130, 144, 155, 159, 171, 195, 196, 471, 528, 577, 603], "ζ = 1/4": [40, 94, 99, 114, 132, 143, 146, 163, 167, 207, 216, 454, 512, 582, 604], "ζ = 3/8*": [58, 71, 98, 118, 126, 150, 162, 174, 176, 222, 230, 435, 495, 585, 605], "ζ = 1/2": [58, 70, 92, 100, 128, 162, 162, 177, 188, 229, 235, 428, 488, 585, 605]}, "(0, 0, ζ)": {"ζ = 0": [0, 0, 0, 107, 107, 149, 149, 152, 178, 178, 202, 477, 477, 536, 635], "ζ = 1/4*": [15, 15, 27, 105, 105, 145, 145, 151, 181, 181, 200, 477, 477, 539, 632], "ζ = 1/2": [25, 25, 50, 103, 103, 136, 136, 149, 187, 187, 195, 478, 478, 547, 626], "ζ = 3/4*": [27, 27, 64, 106, 106, 125, 125, 147, 190, 190, 191, 478, 478, 555, 619], "ζ = 1": [25, 25, 69, 114, 114, 116, 116, 146, 190, 191, 191, 478, 478, 560, 615]}}, "density_of_states": {"bin_width_cm-1": 40, "percent_of_modes": [2, 10, 15, 21, 14, 11, 0, 0, 0, 0, 1, 7, 5, 1, 6, 7]}, "mean_frequency_cm-1": 241, "mean_frequency_by_element_cm-1": {"Pb": 140, "F": 267}, "debye_temperature_of_the_mean_frequency_K": 463, "widest_gap_cm-1": 193, "branch_groups": [{"branches": 11, "range_cm-1": [0, 235], "kinetic_energy_percent": {"F": 75, "Pb": 25}}, {"branches": 3, "range_cm-1": [428, 585], "kinetic_energy_percent": {"F": 98}}, {"branches": 1, "range_cm-1": [603, 635], "kinetic_energy_percent": {"F": 85, "Pb": 15}}], "zero_point_energy_meV_per_atom": 44.9, "vibrational_free_energy_meV_per_atom": {"50 K": 44, "100 K": 40, "200 K": 23, "298 K": -4, "600 K": -126, "1000 K": -345}, "vibrational_entropy_J_per_K_mol_atoms": {"50 K": 3.7, "100 K": 10.8, "200 K": 22.1, "298 K": 30.2, "600 K": 46.3, "1000 K": 58.7}, "isochoric_heat_capacity_J_per_K_mol_atoms": {"50 K": 6.9, "100 K": 13.5, "200 K": 19.0, "298 K": 21.5, "600 K": 23.9, "1000 K": 24.6}, "isochoric_specific_heat_at_298_K_J_per_g_K": 0.38, "mean_on_site_force_constant_N_per_m": {"Pb": 455, "F": 119}, "rms_displacement_along_one_axis_at_298_K_Å": {"Pb": 0.095, "F": 0.148}, "rms_displacement_along_one_axis_at_0_K_Å": {"Pb": 0.032, "F": 0.073}, "rms_displacement_by_axis_at_298_K_Å": {"Pb": {"c": 0.114, "perpendicular to c": 0.084}, "F": {"c": 0.15, "perpendicular to c": 0.147}}}, "structure": {"cell": {"a": 4.276, "c": 7.72}, "sites": [["Pb", "2a", 0, 0, 0], ["F", "4c", 0, 0.5, 0], ["F", "4e", 0, 0, 0.2555]], "relaxed_in": "r²SCAN+rVV10", "starting_structure": "a measured one from the Crystallography Open Database"}, "ground_state": {"method": "r²SCAN+rVV10", "program": "dft", "energy_above_hull_meV_per_atom": 33, "magnetic_order": "none"}, "notes_on_the_results": {"notes": ["The zone's boundary is listed only where a wave doubles the cell. The softest mode there has 88% of its kinetic energy on Pb and 12% on F, and moves the atoms mostly perpendicular to c. Pb moves furthest.", "The remaining notes are on the crystal's structure and ground state.", "The crystal lies 33 meV per atom above another structure of this formula, one from OQMD in space group I4_1/amd."]}, "run_times": {"this_property": ["r²SCAN+rVV10 single point, 19 runs: from 8 s (5 atoms, 256 k-points) to 21 s (10 atoms, 128 k-points) on 4 vCPUs (AMD EPYC), summing to 4.9 min.", "r²SCAN+rVV10 single point, 39 runs: from 8 s (20 atoms, 64 k-points) to 32 s (40 atoms, 32 k-points) on 16 vCPUs, summing to 11 min.", "r²SCAN DFPT permittivity and Born charges with their ground state (5 atoms, 200 k-points, further k-points of its own for the field's response): 17 s on 4 vCPUs (AMD EPYC).", "phonopy, phonon spectrum and thermal properties from given force constants (5 atoms): 3 s on 4 vCPUs (AMD EPYC).", "phonopy, phonon density of states from given force constants (5 atoms): 3 s on 4 vCPUs (AMD EPYC).", "phonopy, phonon dispersion from given force constants (5 atoms): 2 s on 4 vCPUs (AMD EPYC).", "Together these used 3.3 vCPU-hours."]}}